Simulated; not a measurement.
{"formula": "HfSnMoO6", "space_group": "P4_2nm", "property": "magnetic ground state among collinear orders", "method": {"name": "r²SCAN", "program": "dft", "known_error": "On insulators without a U in our tests, it told rightly whether a magnet has a net moment or is an antiferromagnet in 124 of 135, missed measured ordered moments by 0.4 μB on average, and gave an order to 9 of 22 that really have none. Its competing phases and elements may have used one too. Put on one zero, their energies agreed within 0.13 meV per atom in nine of ten, but about one magnetic run in fifty ended in another state."}, "notes": ["The moments are spins alone, and a site's is that within a sphere whose radius is about 0.4 of its atom's shortest bond. That holds only a third to three quarters of a 4d or 5d ion's spin.", "The values with spin–orbit coupling rest on a further run, with no atom moved and the spins started along c. All the others leave it out."], "caution": "Some of these results are doubtful; see the notes after them.", "structure": {"cell": {"a": 4.765, "c": 9.585}, "sites": [["Hf", "2a", 0, 0, 0], ["Sn", "2a", 0, 0, 0.3367], ["Mo", "2a", 0, 0, 0.6702], ["O", "4c", 0.1929, 0.1929, 0.5058], ["O", "4c", 0.1963, 0.1963, 0.8353], ["O", "4c", 0.2019, 0.2019, 0.1706]], "relaxed_in": "r²SCAN", "starting_structure": "a calculated one from the Alexandria database"}, "values": {"magnetic_order": "antiferromagnetic", "kind_of_order_is_decided_in_this_method": true, "net_moment_μB_per_formula_unit": 0.0, "site_moments_μB": {"Mo": [1.07, -1.07]}, "with_spin_orbit": {"sizes_of_spin_moments_μB": {"Mo": 1.06}}, "without_it_on_the_same_k_points": {"sizes_of_spin_moments_μB": {"Mo": 1.07}}, "list_of_orders": [{"order": "the ground state's order (spins opposed in all of the Mo–Mo pairs at 4.76 Å and half at 5.86 Å)", "energy_meV_per_magnetic_atom": -24}, {"order": "spins opposed in half of the Mo–Mo pairs at 4.76 Å and half at 5.86 Å", "energy_meV_per_magnetic_atom": -14.4}, {"order": "spins opposed in none of the Mo–Mo pairs at 4.76 Å and all at 5.86 Å", "energy_meV_per_magnetic_atom": -11.6}, {"order": "spins opposed in none of the Mo–Mo pairs at 4.76 Å and half at 5.86 Å", "energy_meV_per_magnetic_atom": -6.2}, {"order": "parallel spins", "energy_meV_per_magnetic_atom": 0}]}, "ground_state": {"method": "r²SCAN", "program": "dft", "energy_above_hull_meV_per_atom": 97}, "notes_on_the_results": {"notes": ["By their coarse meshes of k-points, the list's energies can be several meV off.", "Spins are opposed in all of the Mo–Mo pairs at 4.76 Å and in half at 5.86 Å. The spins form (111) layers 1.6 Å apart, two up and two down.", "This is the lowest state found from eight collinear starts. The list's distances and energies, per Mo, are from rougher runs with fewer k-points, on the structure relaxed from parallel spins. With the two compared states relaxed and with the full k-points, this state lies 24 meV per Mo below parallel spins. The list leaves out further states, from −18.7 up.", "Without a U, the gap in r²SCAN of a compound with moments on an open d shell can be several times too narrow."]}}